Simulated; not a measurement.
{"material": "ZrO2 with Be on 6.25% of the cation sites and compensating vacancies on 3.12% of the O sites, stress-free", "wanted": "its permittivity, stiffness and piezoelectric constants", "series": ["ZrO2 with 2 X on cation sites and 2 anion vacancies, in a cell of 32 formula units, stress-free: the element X changes", "Fluorite oxides with 2 Be on cation sites and 2 anion vacancies, in a cell of 32 formula units, stress-free: the host changes", "ZrO2 with n Be on cation sites and n anion vacancies, in a cell of 32 formula units, stress-free: the number n changes"], "method": "Plane-wave PAW DFT in our DFT code, at 0 K, in a neutral periodic cell of 32 formula units, Zr30Be2O62, with a smooth cutoff centred at 570 eV (510 in HSE06). Structures were searched with the learned potential PET-MAD, and relaxed on the forces of r²SCAN+rVV10. The cations are in one fixed quasi-random arrangement. Vacancies and guest anions are on the lowest sites that a search of each stress-free phase found. The search for the tetragonal phase leans against forms in which Hf and Zr lose their eighth bond, so such a form can lie lower. The cell's edges are relaxed and its angles held, but for the monoclinic one. Values in r²SCAN, PBEsol, LDA and HSE06 are each relaxed again in that functional, on its own lattice. Gaps are between the last filled and the first empty level on four k-points that include Γ, after a search for lower electronic states. Optical permittivities and Born charges are by perturbation theory, on k-points that our DFT code refines. The ions' harmonic response, the stiffness and the Berry phases are by finite differences on the k-point (¼, ¼, ¼), and in HSE06 on those four points.", "definitions": "Permittivities are relative and at fixed strain, stiffnesses are at fixed field, and piezoelectric constants are the proper ones. All are those of one domain, with no part from moving walls, hopping defects or a change of phase. Axes 1, 2 and 3 are x, y and z, which lie along or near each cell's a, b and c. In the polar phase a is the long axis, and c points along the polarisation as counted from the fluorite structure. The tetragonal phase has a cell like the fluorite's, and its fourfold axis is that of its largest shift, which is usually a. d33f is along c, with the plane across it clamped. A mean is a third of the trace. The effective polar frequency is that at which one vibration with all the Born charges' strength would give the ions' part of the permittivity. The shifts are means along axis 3, for a field or a strain along it, and linearity is tested only there. Coordinations are Hoppe's effective ones.", "known_errors": ["Mean errors of r²SCAN+rVV10 against measurements at room temperature, with marks that were set beforehand: monoclinic and polar fluorites' static permittivity, 17% on 4 values (mark 25%); bulk yttria-stabilised zirconia's static permittivity, 21% on 4 values (mark 20%) and 44% on 1 change with doping, which misses; doped tetragonal and cubic films' static permittivity, 41% on 6 values (mark 25%), which misses; yttria-stabilised zirconia's optical permittivity, 9% on 1 value (mark 10%).", "For HfO2 and its alloys alone, the sizes were off by these amounts: static permittivity −31 to +145% (8 values).", "For ZrO2 and its alloys alone, the sizes were off by these amounts: static permittivity −11 to +27% (6 values); optical permittivity +9% (1 value).", "Laboratories differ by up to about half on these permittivities. Stiffnesses, piezoelectric constants, strained films and uncompensated vacancies weren't checked against measurements.", "Against denser k-meshes, in one or two doped cells, the semilocal permittivities, stiffnesses and e33 moved by 0.2% at most, and the shears' e by under 2%, but the one k-point splits tetragonal HfO2's two equal principal values by up to 6%.", "In 16 polar cells VASP, along our DFT code's patterns of shifts, differed on average by 2.9% in the ions' part of ε33, 3.7% in e33 and 0.6% in C33.", "In 3 doped hafnias, the standard deviation between two or three quasi-random arrangements was 0 to 2% in the monoclinic phase's mean static permittivity, 1 to 5% in the polar one's, 18 to 39% in the tetragonal one's and 7 to 43% in e33.", "In 5 doped zirconias, the standard deviation between two or three quasi-random arrangements was 0 to 1% in the monoclinic phase's mean static permittivity, 1 to 10% in the polar one's, 2 to 7% in the tetragonal one's and 3 to 32% in e33."], "doubts": ["Some of these results are doubtful; see the notes after them."], "phases": {"polar orthorhombic (Pca2₁)": {"mean_static_permittivity": {"r²SCAN+rVV10": 23.2, "r²SCAN": 23.9, "PBEsol": 24.4, "LDA": 22.8, "HSE06": 22.9}, "static_permittivity_11_22_33": {"r²SCAN+rVV10": [20.2, 24.3, 24.9], "r²SCAN": [20.7, 25.2, 25.6], "PBEsol": [21.4, 26.0, 25.7], "LDA": [20.1, 24.2, 24.2], "HSE06": [20.0, 24.2, 24.6]}, "mean_optical_permittivity": {"r²SCAN+rVV10": 4.86, "r²SCAN": 4.84, "PBEsol": 5.29, "LDA": 5.28, "HSE06": 4.5}, "e33_C_per_m2": {"r²SCAN+rVV10": -0.95, "r²SCAN": -0.82, "PBEsol": -0.89, "LDA": -1.06, "HSE06": -0.78}, "e31_C_per_m2": {"r²SCAN+rVV10": -1.14, "r²SCAN": -1.4, "PBEsol": -1.08, "LDA": -0.71, "HSE06": -1.49}, "e32_C_per_m2": {"r²SCAN+rVV10": -1.29, "r²SCAN": -1.29, "PBEsol": -1.23, "LDA": -1.18, "HSE06": -1.23}, "e15_C_per_m2": {"r²SCAN+rVV10": -0.16, "r²SCAN": -0.21, "PBEsol": -0.16, "LDA": -0.08, "HSE06": -0.23}, "e24_C_per_m2": {"r²SCAN+rVV10": 0.58, "r²SCAN": 0.58, "PBEsol": 0.62, "LDA": 0.63, "HSE06": 0.51}, "d33_pm_per_V": {"r²SCAN+rVV10": -1.3, "r²SCAN": -0.7, "PBEsol": -1.2, "LDA": -2.1, "HSE06": -0.5}, "d31_pm_per_V": {"r²SCAN+rVV10": -2.0, "r²SCAN": -3.3, "PBEsol": -1.9, "LDA": -0.3, "HSE06": -3.8}, "d32_pm_per_V": {"r²SCAN+rVV10": -2.5, "r²SCAN": -2.4, "PBEsol": -2.5, "LDA": -2.5, "HSE06": -2.0}, "d15_pm_per_V": {"r²SCAN+rVV10": -2.2, "r²SCAN": -3.1, "PBEsol": -2.4, "LDA": -1.1, "HSE06": -3.4}, "d24_pm_per_V": {"r²SCAN+rVV10": 8.1, "r²SCAN": 8.2, "PBEsol": 9.2, "LDA": 8.9, "HSE06": 6.9}, "d33f_pm_per_V": {"r²SCAN+rVV10": -2.72, "r²SCAN": -2.36, "PBEsol": -2.67, "LDA": -3.04, "HSE06": -2.17}, "C11_C22_C33_GPa": {"r²SCAN+rVV10": [338, 347, 348], "r²SCAN": [319, 345, 347], "PBEsol": [328, 334, 335], "LDA": [359, 352, 349], "HSE06": [316, 357, 359]}, "C23_C13_C12_GPa": {"r²SCAN+rVV10": [118, 101, 130], "r²SCAN": [116, 94, 121], "PBEsol": [115, 101, 127], "LDA": [123, 115, 144], "HSE06": [118, 91, 119]}, "C44_C55_C66_GPa": {"r²SCAN+rVV10": [72, 72, 103], "r²SCAN": [71, 68, 99], "PBEsol": [67, 69, 98], "LDA": [70, 76, 106], "HSE06": [75, 67, 100]}, "Hill_bulk_and_shear_moduli_GPa": {"r²SCAN+rVV10": [192, 93], "r²SCAN": [186, 91], "PBEsol": [187, 88], "LDA": [202, 93], "HSE06": [187, 93]}, "gap_eV": {"r²SCAN+rVV10": 3.98, "r²SCAN": 4.04, "PBEsol": 3.57, "LDA": 3.53, "HSE06": 5.2}, "lattice_constants_A": {"r²SCAN+rVV10": [5.265, 5.057, 5.096], "r²SCAN": [5.281, 5.068, 5.111], "PBEsol": [5.252, 5.047, 5.084], "LDA": [5.207, 5.012, 5.045], "HSE06": [5.264, 5.055, 5.096]}, "what_explains_them_in_r²SCAN+rVV10": {"volume_per_cation_site_A3": 33.92, "density_g_per_cm3": 5.732, "by_element": {"Be": {"coordination": 3.0, "bond_A": 1.562, "bader_charge_e": 1.75, "mean_born_charge_e": 1.94, "shift_against_O_pm_per_MV_per_cm": 0.12, "shift_against_O_pm_per_percent_of_strain": -2.09}, "Zr": {"coordination": 6.6, "bond_A": 2.139, "bader_charge_e": 2.68, "mean_born_charge_e": 5.3, "shift_against_O_pm_per_MV_per_cm": 0.87, "shift_against_O_pm_per_percent_of_strain": -0.78}, "O": {"coordination": 3.1, "bond_A": 2.081, "bader_charge_e": -1.36, "mean_born_charge_e": -2.63}}, "largest_shear_stress_that_the_held_shape_leaves_GPa": 1.0, "anions'_mean_polar_shift_A": 0.225, "vacancies'_and_guest_anions'_sites": [{"what": "anion vacancy", "bonded_sites": ["Be", "Zr", "Zr"], "nearest_dopant_A": 2.1, "nearest_vacancy_A": 2.7}, {"what": "anion vacancy", "bonded_sites": ["Be", "Zr", "Zr"], "nearest_dopant_A": 2.0, "nearest_vacancy_A": 2.7}], "effective_polar_frequency_per_cm": 313, "ions'_part_of_the_permittivity_33": {"linear": 20.1, "between fields of ±1 MV/cm": 20.1}, "with_the_ions_clamped": {"e33_C_per_m2": 0.57, "C33_GPa": 409}, "ions'_part_of_e33_C_per_m2": {"linear": -1.51, "between strains of ±0.5%": -1.52}}}, "tetragonal (P4₂/nmc)": {"mean_static_permittivity": {"r²SCAN+rVV10": 37.5, "r²SCAN": 41.7, "PBEsol": 40.6, "LDA": 34.7, "HSE06": 29.8}, "static_permittivity's_principal_values": {"r²SCAN+rVV10": [20.0, 39.6, 52.9], "r²SCAN": [19.8, 44.9, 60.3], "PBEsol": [21.7, 41.1, 59.1], "LDA": [22.5, 33.7, 47.8], "HSE06": [20.2, 27.1, 42.2]}, "mean_optical_permittivity": {"r²SCAN+rVV10": 4.93, "r²SCAN": 4.9, "PBEsol": 5.37, "LDA": 5.38, "HSE06": 4.52}, "Hill_bulk_and_shear_moduli_GPa": {"r²SCAN+rVV10": [183, 50]}, "gap_eV": {"r²SCAN+rVV10": 4.46, "r²SCAN": 4.47, "PBEsol": 3.97, "LDA": 3.94, "HSE06": 5.63}, "lattice_constants_A": {"r²SCAN+rVV10": [5.069, 5.075, 5.166], "r²SCAN": [5.08, 5.087, 5.191], "PBEsol": [5.06, 5.064, 5.146], "LDA": [5.026, 5.024, 5.081], "HSE06": [5.095, 5.068, 5.186]}, "share_of_Hf_and_Zr_with_eight_bonds_of_those_that_vacancies_allow": {"r²SCAN+rVV10": 1.0, "r²SCAN": 1.0, "PBEsol": 1.0, "LDA": 1.0, "HSE06": 0.44}, "what_explains_them_in_r²SCAN+rVV10": {"volume_per_cation_site_A3": 33.23, "density_g_per_cm3": 5.851, "by_element": {"Be": {"coordination": 3.9, "bond_A": 1.68, "bader_charge_e": 1.77, "mean_born_charge_e": 2.01, "shift_against_O_pm_per_MV_per_cm": 0.25}, "Zr": {"coordination": 6.6, "bond_A": 2.144, "bader_charge_e": 2.69, "mean_born_charge_e": 5.34, "shift_against_O_pm_per_MV_per_cm": 0.6}, "O": {"coordination": 3.1, "bond_A": 2.093, "bader_charge_e": -1.36, "mean_born_charge_e": -2.65}}, "largest_shear_stress_that_the_held_shape_leaves_GPa": 0.9, "anions'_mean_tetragonal_shift_along_a_b_c_A": [0.08, 0.0, 0.26], "vacancies'_and_guest_anions'_sites": [{"what": "anion vacancy", "bonded_sites": ["Be", "Zr", "Zr", "Zr"], "nearest_dopant_A": 2.1, "nearest_vacancy_A": 5.7}, {"what": "anion vacancy", "bonded_sites": ["Be", "Zr", "Zr", "Zr"], "nearest_dopant_A": 2.1, "nearest_vacancy_A": 5.7}], "effective_polar_frequency_per_cm": 237, "ions'_part_of_the_permittivity_33": {"linear": 15.3, "between fields of ±1 MV/cm": 15.3}}}, "monoclinic (P2₁/c)": {"mean_static_permittivity": {"r²SCAN+rVV10": 18.2, "r²SCAN": 18.6, "PBEsol": 19.1, "LDA": 17.9, "HSE06": 17.9}, "static_permittivity's_principal_values": {"r²SCAN+rVV10": [15.6, 18.8, 20.2], "r²SCAN": [16.0, 19.2, 20.6], "PBEsol": [16.3, 19.7, 21.2], "LDA": [15.4, 18.5, 19.9], "HSE06": [15.6, 18.4, 19.7]}, "mean_optical_permittivity": {"r²SCAN+rVV10": 4.69, "r²SCAN": 4.66, "PBEsol": 5.09, "LDA": 5.08, "HSE06": 4.34}, "Hill_bulk_and_shear_moduli_GPa": {"r²SCAN+rVV10": [191, 84]}, "gap_eV": {"r²SCAN+rVV10": 4.11, "r²SCAN": 4.17, "PBEsol": 3.67, "LDA": 3.64, "HSE06": 5.32}, "lattice_constants_A": {"r²SCAN+rVV10": [5.333, 5.151, 5.178], "r²SCAN": [5.352, 5.166, 5.185], "PBEsol": [5.321, 5.141, 5.17], "LDA": [5.274, 5.101, 5.136], "HSE06": [5.337, 5.158, 5.165]}, "what_explains_them_in_r²SCAN+rVV10": {"angles_deg": [90.0, 90.0, 99.5], "volume_per_cation_site_A3": 35.07, "density_g_per_cm3": 5.544, "by_element": {"Be": {"coordination": 3.0, "bond_A": 1.559, "bader_charge_e": 1.76, "mean_born_charge_e": 1.99, "shift_against_O_pm_per_MV_per_cm": 0.33}, "Zr": {"coordination": 6.6, "bond_A": 2.135, "bader_charge_e": 2.68, "mean_born_charge_e": 5.22, "shift_against_O_pm_per_MV_per_cm": 0.54}, "O": {"coordination": 3.1, "bond_A": 2.081, "bader_charge_e": -1.35, "mean_born_charge_e": -2.59}}, "largest_shear_stress_that_the_held_shape_leaves_GPa": 0.4, "vacancies'_and_guest_anions'_sites": [{"what": "anion vacancy", "bonded_sites": ["Be", "Zr", "Zr"], "nearest_dopant_A": 2.1, "nearest_vacancy_A": 2.8}, {"what": "anion vacancy", "bonded_sites": ["Be", "Zr", "Zr"], "nearest_dopant_A": 2.0, "nearest_vacancy_A": 2.8}], "effective_polar_frequency_per_cm": 358, "ions'_part_of_the_permittivity_33": {"linear": 14.0, "between fields of ±1 MV/cm": 14.0}}}}, "changes": {"from": "ZrO2, stress-free", "the polar phase's mean static permittivity": {"r²SCAN+rVV10": -1.8, "r²SCAN": -1.9, "PBEsol": -2.0, "LDA": -1.7, "HSE06": -1.9, "methods_agree_on_the_sign": "yes"}, "the polar phase's e33, in C/m²": {"r²SCAN+rVV10": 0.71, "r²SCAN": 0.66, "PBEsol": 0.67, "LDA": 0.72, "HSE06": 0.63, "methods_agree_on_the_sign": "yes"}, "the polar phase's d33 with its plane clamped, in pm/V": {"r²SCAN+rVV10": 1.71, "r²SCAN": 1.54, "PBEsol": 1.62, "LDA": 1.72, "HSE06": 1.39, "methods_agree_on_the_sign": "yes"}, "the tetragonal phase's mean static permittivity": {"r²SCAN+rVV10": -11.2, "r²SCAN": -15.1, "PBEsol": -10.9, "LDA": -5.5, "HSE06": -22.5, "methods_agree_on_the_sign": "yes"}, "the monoclinic phase's mean static permittivity": {"r²SCAN+rVV10": -1.6, "r²SCAN": -1.5, "PBEsol": -1.5, "LDA": -1.6, "HSE06": -1.3, "methods_agree_on_the_sign": "yes"}}, "r²SCAN+rVV10_structure_of_the_polar_phase": {"cell_A": [[10.531, 0.0, 0.0], [0.0, 10.114, 0.0], [0.0, 0.0, 10.192]], "fractional_positions": {"Be": "0.9525 0.0866 0.9939; 0.7719 0.4642 0.6477", "Zr": "0.9850 0.9923 0.5020; 0.0264 0.7753 0.7536; 0.0156 0.7595 0.2475; 0.9875 0.4730 0.0162; 0.9901 0.4937 0.4995; 0.0100 0.2581 0.7561; 0.0164 0.2518 0.2556; 0.7710 0.9802 0.7612; 0.7695 0.9897 0.2463; 0.7453 0.7569 0.0188; 0.7363 0.7603 0.5031; 0.7644 0.4873 0.2558; 0.7323 0.2636 0.9963; 0.7362 0.2475 0.5006; 0.4889 0.9869 0.0020; 0.4846 0.9935 0.4998; 0.5020 0.7619 0.7438; 0.5157 0.7558 0.2525; 0.4846 0.4866 0.0060; 0.4877 0.4891 0.5054; 0.5178 0.2562 0.7546; 0.5161 0.2548 0.2529; 0.2635 0.9935 0.7586; 0.2650 0.9856 0.2505; 0.2306 0.7571 0.0030; 0.2329 0.7556 0.5005; 0.2657 0.4877 0.7550; 0.2675 0.4889 0.2544; 0.2327 0.2503 0.0026; 0.2345 0.2560 0.5047", "O": "0.8568 0.7991 0.8581; 0.8875 0.8599 0.6252; 0.8650 0.8586 0.3788; 0.8752 0.8431 0.1338; 0.8184 0.5922 0.5833; 0.9322 0.5896 0.3239; 0.8183 0.5780 0.0641; 0.8764 0.3533 0.8845; 0.8835 0.3622 0.6269; 0.8653 0.3558 0.3808; 0.8824 0.3503 0.1364; 0.9334 0.0829 0.8378; 0.8185 0.0909 0.5872; 0.9291 0.0919 0.3291; 0.8215 0.0913 0.0688; 0.6202 0.8648 0.8775; 0.6346 0.8938 0.6297; 0.6149 0.8897 0.3784; 0.6335 0.8945 0.1281; 0.5714 0.6573 0.5798; 0.6847 0.6570 0.3258; 0.5746 0.6531 0.0742; 0.6044 0.3794 0.8852; 0.6435 0.3940 0.6270; 0.6157 0.3910 0.3781; 0.6339 0.3905 0.1303; 0.6802 0.1454 0.8273; 0.5661 0.1602 0.5711; 0.6829 0.1541 0.3252; 0.5682 0.1536 0.0772; 0.3662 0.8519 0.8756; 0.3812 0.8590 0.6251; 0.3650 0.8521 0.3760; 0.3908 0.8537 0.1249; 0.4407 0.5911 0.8260; 0.3216 0.5947 0.5812; 0.4340 0.5889 0.3274; 0.3181 0.5887 0.0772; 0.3608 0.3552 0.8783; 0.3876 0.3565 0.6292; 0.3659 0.3547 0.3801; 0.3834 0.3505 0.1289; 0.4345 0.0869 0.8239; 0.3162 0.0902 0.5730; 0.4332 0.0876 0.3232; 0.3170 0.0839 0.0697; 0.1263 0.8918 0.8746; 0.1341 0.8969 0.6265; 0.1145 0.8913 0.3793; 0.1467 0.8736 0.1377; 0.1648 0.6462 0.8279; 0.0676 0.6589 0.5801; 0.1802 0.6505 0.3319; 0.0643 0.6497 0.0732; 0.1136 0.3942 0.8780; 0.1358 0.3936 0.6290; 0.1160 0.3891 0.3781; 0.1351 0.3875 0.1308; 0.1829 0.1640 0.8185; 0.0635 0.1616 0.5731; 0.1831 0.1545 0.3227; 0.0606 0.1593 0.0671"}}, "notes_on_the_results": {"doubts": ["In HSE06 the tetragonal cell has distorted with the cell's own period, and only 44% of the Hf and Zr that could have eight bonds keep them. That can halve its permittivity. The other methods are in a less distorted form."]}, "run_times": ["one phase's search with PET-MAD, and its r²SCAN+rVV10 relaxations in our DFT code, 6 runs (94 atoms): 653 to 4,324 s each on 8 vCPUs (AMD EPYC).", "r²SCAN+rVV10 relaxations and responses to fields and strains, for 3 phases, in our DFT code (94 atoms): 2,614 s on 16 vCPUs (AMD EPYC).", "the phases relaxed again in r²SCAN, in our DFT code, with steps from PET-MAD (94 atoms): 177 s on 8 vCPUs (AMD EPYC).", "r²SCAN relaxations and responses to fields and strains, for 3 phases, in our DFT code (94 atoms): 1,475 s on 16 vCPUs (AMD EPYC).", "the phases relaxed again in PBEsol, in our DFT code, with steps from PET-MAD (94 atoms): 153 s on 8 vCPUs (AMD EPYC).", "PBEsol relaxations and responses to fields and strains, for 3 phases, in our DFT code (94 atoms): 830 s on 16 vCPUs (AMD EPYC).", "the phases relaxed again in LDA, in our DFT code, with steps from PET-MAD (94 atoms): 144 s on 8 vCPUs (AMD EPYC).", "LDA relaxations and responses to fields and strains, for 3 phases, in our DFT code (94 atoms): 757 s on 16 vCPUs (AMD EPYC).", "HSE06 relaxations and responses to fields and strains, for 3 phases, in our DFT code (94 atoms): 315 s on one H200."]}